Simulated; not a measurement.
{"series": "GaN with 2 X on cation sites and 2 O on anion sites, in a cell of 48 formula units, stress-free", "what_changes": "the element X", "about": "These values are gathered from the members' own records, and the series may have further members that aren't given here. A pair of members is compared in the methods that have both. The methods disagree on it if two put it in opposite orders, each by more than any stated margin, and it's otherwise too close to tell if one is within that margin. Signs are counted likewise. A percentage is null where the mean size is within the margin. Agreement between methods doesn't show that they're right.", "quantities": [{"quantity": "the rock salt phase's energy over the wurtzite phase's, in meV per formula unit", "methods_and_checks": ["DFT, from structures that the learned potential PET-MAD proposed. Each semilocal functional has its own relaxations, and any other method is a single point on those of r²SCAN+rVV10. Rock salt's cations are always quasi-random. The nearest checks against measurements follow, for r²SCAN+rVV10. The dopant's share past which rock salt is lower than wurtzite, against where it first appears in films: 33% off on 4 values (mark 25%). This missed our marks. It's 49% against 35 to 40% in AlScN, 37% against 58% in ZnMgO, and 19% against 30% in AlCrN."], "members": [{"member": "Mg", "r²SCAN+rVV10": 811.1, "r²SCAN": 866.0, "PBEsol": 782.8, "LDA": 798.9, "HSE06": 876.3}, {"member": "Zn", "r²SCAN+rVV10": 847.3, "r²SCAN": 902.7, "PBEsol": 820.5, "LDA": 839.1, "HSE06": 912.5}, {"member": "Be", "r²SCAN+rVV10": 861.1, "r²SCAN": 913.0, "PBEsol": 829.4, "LDA": 848.3, "HSE06": 921.2}], "agreement": {"margin": 2.0, "all methods": {"on_each_member's_sign": {"agree": 3, "disagree": 0}, "on_each_pair's_order": {"agree": 3, "disagree": 0}}, "r²SCAN against r²SCAN+rVV10": {"on_each_member's_sign": {"agree": 3, "disagree": 0}, "on_each_pair's_order": {"agree": 3, "disagree": 0}, "mean_difference": 54.1, "mean_absolute_difference_as_percent_of_the_mean_size": 6.4, "mean_absolute_difference_in_changes_between_members_as_percent_of_their_mean_size": 7.0}, "PBEsol against r²SCAN+rVV10": {"on_each_member's_sign": {"agree": 3, "disagree": 0}, "on_each_pair's_order": {"agree": 3, "disagree": 0}, "mean_difference": -28.9, "mean_absolute_difference_as_percent_of_the_mean_size": 3.4, "mean_absolute_difference_in_changes_between_members_as_percent_of_their_mean_size": 9.8}, "LDA against r²SCAN+rVV10": {"on_each_member's_sign": {"agree": 3, "disagree": 0}, "on_each_pair's_order": {"agree": 3, "disagree": 0}, "mean_difference": -11.1, "mean_absolute_difference_as_percent_of_the_mean_size": 1.3, "mean_absolute_difference_in_changes_between_members_as_percent_of_their_mean_size": 9.2}, "HSE06 against r²SCAN+rVV10": {"on_each_member's_sign": {"agree": 3, "disagree": 0}, "on_each_pair's_order": {"agree": 3, "disagree": 0}, "mean_difference": 63.5, "mean_absolute_difference_as_percent_of_the_mean_size": 7.6, "mean_absolute_difference_in_changes_between_members_as_percent_of_their_mean_size": 10.2}}}, {"quantity": "the wurtzite phase's gap, in eV", "methods_and_checks": ["DFT, from structures that the learned potential PET-MAD proposed. Each semilocal functional has its own relaxations, and any other method is a single point on those of r²SCAN+rVV10. The gap counts a defect's level. The nearest checks against measurements follow. The HSE06 gap, against AlScN, AlBN, AlYN and ZnMgO films: 12% off on 13 values (mark 10%); the changes are 39% off; 7 of 8 go the right way. This missed our marks."], "members": [{"member": "Mg", "r²SCAN+rVV10": 2.29, "r²SCAN": 2.29, "PBEsol": 1.8, "LDA": 2.03, "HSE06": 3.18}, {"member": "Zn", "r²SCAN+rVV10": 2.21, "r²SCAN": 2.21, "PBEsol": 1.74, "LDA": 1.96, "HSE06": 3.12}, {"member": "Be", "r²SCAN+rVV10": 2.41, "r²SCAN": 2.42, "PBEsol": 1.92, "LDA": 2.14, "HSE06": 3.31}], "agreement": {"margin": 0.03, "all methods": {"on_each_member's_sign": {"agree": 3, "disagree": 0}, "on_each_pair's_order": {"agree": 3, "disagree": 0}}, "r²SCAN against r²SCAN+rVV10": {"on_each_member's_sign": {"agree": 3, "disagree": 0}, "on_each_pair's_order": {"agree": 3, "disagree": 0}, "mean_difference": 0.00333, "mean_absolute_difference_as_percent_of_the_mean_size": 0.1, "mean_absolute_difference_in_changes_between_members_as_percent_of_their_mean_size": 5.0}, "PBEsol against r²SCAN+rVV10": {"on_each_member's_sign": {"agree": 3, "disagree": 0}, "on_each_pair's_order": {"agree": 3, "disagree": 0}, "mean_difference": -0.483, "mean_absolute_difference_as_percent_of_the_mean_size": 21.0, "mean_absolute_difference_in_changes_between_members_as_percent_of_their_mean_size": 10.0}, "LDA against r²SCAN+rVV10": {"on_each_member's_sign": {"agree": 3, "disagree": 0}, "on_each_pair's_order": {"agree": 3, "disagree": 0}, "mean_difference": -0.26, "mean_absolute_difference_as_percent_of_the_mean_size": 11.3, "mean_absolute_difference_in_changes_between_members_as_percent_of_their_mean_size": 10.0}, "HSE06 against r²SCAN+rVV10": {"on_each_member's_sign": {"agree": 3, "disagree": 0}, "on_each_pair's_order": {"agree": 3, "disagree": 0}, "mean_difference": 0.9, "mean_absolute_difference_as_percent_of_the_mean_size": 39.1, "mean_absolute_difference_in_changes_between_members_as_percent_of_their_mean_size": 10.0}}}, {"quantity": "the barrier to uniform reversal by the layered hexagonal structure, in meV per formula unit", "methods_and_checks": ["DFT, from structures that the learned potential PET-MAD proposed. Each semilocal functional has its own relaxations, and any other method is a single point on those of r²SCAN+rVV10. A barrier is its top over the starting state, so it leaves out the larger climb from any lower structure on the way. Barriers have no measured values. The nearest checks against measurements follow, for r²SCAN+rVV10. The steepest slope of a uniform reversal's energy against its polarisation, in stress-free cells, against alloy films' coercive fields: 4.0 times as large on 9 values (mark 50%). This missed our marks. In clamped AlScN it's 6 times. Films switch by nuclei and moving walls. That slope's relative changes, against those of coercive fields: the changes are 39% off; 12 of 14 go the right way. This met our marks."], "members": [{"member": "Mg", "r²SCAN+rVV10": 445.4, "r²SCAN": 451.5, "PBEsol": 425.6, "LDA": 442.0, "HSE06": 447.0}, {"member": "Zn", "r²SCAN+rVV10": 462.5, "r²SCAN": 468.1, "PBEsol": 442.3, "LDA": 460.1, "HSE06": 462.9}, {"member": "Be", "r²SCAN+rVV10": 465.4, "r²SCAN": 469.6, "PBEsol": 443.5, "LDA": 461.5, "HSE06": 465.6}], "agreement": {"margin": 2.0, "all methods": {"on_each_member's_sign": {"agree": 3, "disagree": 0}, "on_each_pair's_order": {"agree": 2, "disagree": 0, "too_close_to_tell": 1}}, "r²SCAN against r²SCAN+rVV10": {"on_each_member's_sign": {"agree": 3, "disagree": 0}, "on_each_pair's_order": {"agree": 2, "disagree": 0, "too_close_to_tell": 1}, "mean_difference": 5.3, "mean_absolute_difference_as_percent_of_the_mean_size": 1.2, "mean_absolute_difference_in_changes_between_members_as_percent_of_their_mean_size": 9.5}, "PBEsol against r²SCAN+rVV10": {"on_each_member's_sign": {"agree": 3, "disagree": 0}, "on_each_pair's_order": {"agree": 2, "disagree": 0, "too_close_to_tell": 1}, "mean_difference": -20.6, "mean_absolute_difference_as_percent_of_the_mean_size": 4.5, "mean_absolute_difference_in_changes_between_members_as_percent_of_their_mean_size": 10.5}, "LDA against r²SCAN+rVV10": {"on_each_member's_sign": {"agree": 3, "disagree": 0}, "on_each_pair's_order": {"agree": 2, "disagree": 0, "too_close_to_tell": 1}, "mean_difference": -3.23, "mean_absolute_difference_as_percent_of_the_mean_size": 0.7, "mean_absolute_difference_in_changes_between_members_as_percent_of_their_mean_size": 7.5}, "HSE06 against r²SCAN+rVV10": {"on_each_member's_sign": {"agree": 3, "disagree": 0}, "on_each_pair's_order": {"agree": 3, "disagree": 0}, "mean_difference": 0.733, "mean_absolute_difference_as_percent_of_the_mean_size": 0.2, "mean_absolute_difference_in_changes_between_members_as_percent_of_their_mean_size": 7.0}}}, {"quantity": "the barrier on the lowest free path found, in meV per formula unit", "methods_and_checks": ["DFT, from structures that the learned potential PET-MAD proposed. Each semilocal functional has its own relaxations, and any other method is a single point on those of r²SCAN+rVV10. A barrier is its top over the starting state, so it leaves out the larger climb from any lower structure on the way. On a free path the rows of atoms needn't reverse in step, so its barrier depends on the cell's size. The main method is r²SCAN+rVV10. The other methods have only the saddle that is highest in the main one. Barriers have no measured values. The nearest checks against measurements follow, for r²SCAN+rVV10. The steepest slope of a uniform reversal's energy against its polarisation, in stress-free cells, against alloy films' coercive fields: 4.0 times as large on 9 values (mark 50%). This missed our marks. In clamped AlScN it's 6 times. Films switch by nuclei and moving walls. That slope's relative changes, against those of coercive fields: the changes are 39% off; 12 of 14 go the right way. This met our marks."], "members": [{"member": "Mg", "r²SCAN+rVV10": 113.8, "r²SCAN": 107.8, "PBEsol": 106.6, "LDA": 114.0, "HSE06": 104.2}, {"member": "Zn", "r²SCAN+rVV10": 117.9, "r²SCAN": 111.5, "PBEsol": 110.3, "LDA": 118.1, "HSE06": 107.5}, {"member": "Be", "r²SCAN+rVV10": 116.0, "r²SCAN": 110.3, "PBEsol": 108.2, "LDA": 115.8, "HSE06": 107.2}], "agreement": {"margin": 2.0, "all methods": {"on_each_member's_sign": {"agree": 3, "disagree": 0}, "on_each_pair's_order": {"agree": 1, "disagree": 0, "too_close_to_tell": 2}}, "r²SCAN against r²SCAN+rVV10": {"on_each_member's_sign": {"agree": 3, "disagree": 0}, "on_each_pair's_order": {"agree": 2, "disagree": 0, "too_close_to_tell": 1}, "mean_difference": -6.03, "mean_absolute_difference_as_percent_of_the_mean_size": 5.2, "mean_absolute_difference_in_changes_between_members_as_percent_of_their_mean_size": 17.1}, "PBEsol against r²SCAN+rVV10": {"on_each_member's_sign": {"agree": 3, "disagree": 0}, "on_each_pair's_order": {"agree": 1, "disagree": 0, "too_close_to_tell": 2}, "mean_difference": -7.53, "mean_absolute_difference_as_percent_of_the_mean_size": 6.5, "mean_absolute_difference_in_changes_between_members_as_percent_of_their_mean_size": 14.6}, "LDA against r²SCAN+rVV10": {"on_each_member's_sign": {"agree": 3, "disagree": 0}, "on_each_pair's_order": {"agree": 1, "disagree": 0, "too_close_to_tell": 2}, "mean_difference": 0.0667, "mean_absolute_difference_as_percent_of_the_mean_size": 0.2, "mean_absolute_difference_in_changes_between_members_as_percent_of_their_mean_size": 9.8}, "HSE06 against r²SCAN+rVV10": {"on_each_member's_sign": {"agree": 3, "disagree": 0}, "on_each_pair's_order": {"agree": 2, "disagree": 0, "too_close_to_tell": 1}, "mean_difference": -9.6, "mean_absolute_difference_as_percent_of_the_mean_size": 8.3, "mean_absolute_difference_in_changes_between_members_as_percent_of_their_mean_size": 39.0}}}, {"quantity": "the polarisation that reverses by the layered hexagonal structure, in μC/cm²", "methods_and_checks": ["DFT, from structures that the learned potential PET-MAD proposed. Each semilocal functional has its own relaxations, and any other method is a single point on those of r²SCAN+rVV10. The nearest checks against measurements follow, for r²SCAN+rVV10. The polarisation, against the remanent one of AlScN, AlBN, AlYN, AlGdN, GaScN and ZnMgO films: 7% off on 15 values (mark 10%); the changes are 37% off; 6 of 6 go the right way. This met our marks."], "members": [{"member": "Mg", "r²SCAN+rVV10": 130.9, "r²SCAN": 130.3, "PBEsol": 130.5, "LDA": 133.2}, {"member": "Zn", "r²SCAN+rVV10": 131.9, "r²SCAN": 131.3, "PBEsol": 131.5, "LDA": 134.3}, {"member": "Be", "r²SCAN+rVV10": 133.4, "r²SCAN": 132.8, "PBEsol": 132.9, "LDA": 135.7}], "agreement": {"margin": 0.3, "all methods": {"on_each_member's_sign": {"agree": 3, "disagree": 0}, "on_each_pair's_order": {"agree": 3, "disagree": 0}}, "r²SCAN against r²SCAN+rVV10": {"on_each_member's_sign": {"agree": 3, "disagree": 0}, "on_each_pair's_order": {"agree": 3, "disagree": 0}, "mean_difference": -0.6, "mean_absolute_difference_as_percent_of_the_mean_size": 0.5, "mean_absolute_difference_in_changes_between_members_as_percent_of_their_mean_size": 0.0}, "PBEsol against r²SCAN+rVV10": {"on_each_member's_sign": {"agree": 3, "disagree": 0}, "on_each_pair's_order": {"agree": 3, "disagree": 0}, "mean_difference": -0.433, "mean_absolute_difference_as_percent_of_the_mean_size": 0.3, "mean_absolute_difference_in_changes_between_members_as_percent_of_their_mean_size": 4.0}, "LDA against r²SCAN+rVV10": {"on_each_member's_sign": {"agree": 3, "disagree": 0}, "on_each_pair's_order": {"agree": 3, "disagree": 0}, "mean_difference": 2.33, "mean_absolute_difference_as_percent_of_the_mean_size": 1.8, "mean_absolute_difference_in_changes_between_members_as_percent_of_their_mean_size": 4.0}}}]}